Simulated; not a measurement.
{"formula": "CeCrGe3", "space_group": "P6_3/mmc", "property": "altermagnetism and spin splitting", "method": {"name": "r²SCAN", "program": "dft", "known_error": "Its classing of a given order agreed with a second analysis for all 137 antiferromagnets in our tests, so it is as sure as the calculated order and structure."}, "notes": ["The remaining notes are on the crystal's structure and ground state.", "r²SCAN leaves the 4f electron of trivalent Ce at the Fermi level, which can make an insulator a metal. A partly filled 4f shell has several states in r²SCAN, and a calculation can end in one that is up to 0.1 eV per atom above the lowest.", "r²SCAN can give a metal moments that are too large, or that the real one lacks, and can choose the wrong order."], "caution": "The crystal's structure or ground state is in some doubt; see the notes after the results.", "values": {"is_altermagnet": false, "largest_spin_moment_within_a_sphere_μB": 2.73, "best_other_order_less_best_altermagnet_meV_per_magnetic_atom": -45}, "structure": {"cell": {"a": 6.151, "c": 5.874}, "sites": [["Ce", "2c", "1/3", "2/3", 0.25], ["Cr", "2a", 0, 0, 0], ["Ge", "6h", 0.8047, 0.6094, 0.25]], "relaxed_in": "r²SCAN", "starting_structure": "a measured one from the Crystallography Open Database"}, "ground_state": {"method": "r²SCAN", "program": "dft", "energy_above_hull_meV_per_atom": 0, "magnetic_order": "antiferromagnetic"}, "notes_on_the_results": {"notes": ["In the calculated order, Cr spins are opposed in half of the Cr–Cr pairs at 2.94 Å. In the calculated order, Ce spins are opposed in half of the Ce–Ce pairs at 4.61 Å and in all at 5.87 Å. The real crystal's pattern can be another.", "It isn't an altermagnet, since a translation takes one spin's atoms to the other's, which makes the two spins' bands the same at every k-point. Of the orders that were searched, the best altermagnet lies 45 meV per Ce or Cr atom higher. That compares the best order of each sort on the structure and k-points of the search's rougher runs, and so leaves out what each gains by relaxing.", "The remaining notes are on the crystal's structure and ground state.", "In its magnetic order, a distortion shifts atoms by up to 0.03 Å, which is averaged out in the structure that is given."]}}